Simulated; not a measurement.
{"formula": "Ba3ZnSi2", "space_group": "P2_1/c", "property": "spin–orbit splittings at the band edges", "method": {"name": "r²SCAN with spin–orbit coupling", "program": "dft", "known_error": "In our tests on 11 semiconductors with no atom heavier than tellurium, r²SCAN's split-off energies were typically 5% under the measured ones (in Carrier and Wei, arXiv:cond-mat/0403409), while its gaps are usually too narrow, and its spin splittings have had only one test against measurement (Sakano et al., arXiv:1205.3005)."}, "notes": ["The bands, and so the gap, were made self-consistent with spin–orbit coupling, with no atom moved.", "The crystal has an inversion, which with time reversal keeps every level twofold, so no band's spins are split.", "Coordinates of k are in the reciprocal axes of the conventional cell."], "values": {"r²SCAN_gap_without_the_coupling_eV": 0.53, "r²SCAN_gap_with_the_coupling_eV": 0.53, "valence_top_at": "Γ", "conduction_bottom_at": "near k = (0.44, 0.12, −0.35)", "valence_spin_splitting_meV": 0, "valence_spin_splitting_coefficient_α_eV_Å": 0, "conduction_spin_splitting_meV": 0, "conduction_spin_splitting_coefficient_α_eV_Å": 0}, "structure": {"cell": {"a": 8.002, "b": 11.314, "c": 10.596, "beta": 109.53}, "sites": [["Ba", "4e", 0.2068, 0.0245, 0.3872], ["Ba", "4e", 0.2463, 0.0638, 0.9784], ["Ba", "4e", 0.29, 0.7234, 0.1869], ["Zn", "4e", 0.2177, 0.1786, 0.6729], ["Si", "4e", 0.0312, 0.7068, 0.3774], ["Si", "4e", 0.4487, 0.0455, 0.7259]], "relaxed_in": "r²SCAN", "starting_structure": "a calculated one from the Alexandria database"}, "ground_state": {"method": "r²SCAN", "program": "dft", "energy_above_hull_meV_per_atom": 42, "magnetic_order": "none"}, "notes_on_the_results": {"notes": ["Without the coupling, neither edge is a threefold level that lies clear of the other bands, so no split-off energy is given.", "The remaining notes are on the crystal's structure and ground state.", "At its size, the gap in r²SCAN is typically 20 to 40% too narrow, by our tests, and can be under half the real one."]}, "run_times": {"this_property": ["r²SCAN+SOC single point with band energies (24 atoms, 20 k-points, with a search for the band edges over many further k-points): 77 s on 16 vCPUs (AMD EPYC)."]}}